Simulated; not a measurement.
{"formula": "Ba2AgO2Cl2", "space_group": "I4/mmm", "property": "Bader charges", "method": {"name": "r²SCAN, with Bader's analysis of the density", "program": "our DFT code", "known_error": "In our tests on over 100 crystals, our DFT code's and VASP's mean charges of an element differed by 0.01 e in the median, and by about 0.3 e at most, in perchlorates, where our DFT code's match a calculation with all the electrons."}, "notes": ["A Bader charge is not an oxidation state: in a salt it's usually smaller, and in an alloy it also counts how the atoms share the space.", "Our own script averages the atoms' charges, and gives any maximum of the density on a bond between two like atoms of a non-metal or metalloid to those atoms.", "Electrons between the atoms, as in an electride, count as an atom's unless the density has a maximum there."], "caution": "The crystal's structure or ground state is in some doubt; see the notes after the results.", "values": {"mean_charges_e": {"Ag": 0.85, "Ba": 1.58, "O": -1.2, "Cl": -0.81}, "mean_basin_volumes_Å3": {"Ag": 15.2, "Ba": 24.2, "O": 13.2, "Cl": 30.0}}, "structure": {"cell": {"a": 4.291, "c": 16.306}, "sites": [["Ag", "2a", 0, 0, 0], ["Ba", "4e", 0, 0, 0.3888], ["O", "4c", 0, 0.5, 0], ["Cl", "4e", 0, 0, 0.1855]], "relaxed_in": "r²SCAN", "starting_structure": "a calculated one, made by putting other elements into a structure from the Materials Project or the Crystallography Open Database and relaxing it with the learned potential PET-OMat"}, "ground_state": {"method": "r²SCAN", "program": "our DFT code", "energy_above_hull_meV_per_atom": 0, "magnetic_order": "none"}, "notes_on_the_results": {"notes": ["The remaining notes are on the crystal's structure and ground state.", "By the formula's charges, there are holes on its Ag or its anions, which r²SCAN may spread too far. So the real crystal may have moments or a gap, as most other salts with such holes do in our calculations."]}, "run_times": {"this_property": ["Our DFT code, r²SCAN single point with Bader charges (7 atoms, 576 k-points): 18 s on 4 vCPUs (Intel Xeon)."]}}